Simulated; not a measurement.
{"formula": "La8RuIn2", "space_group": "C2/m", "property": "Bader charges", "method": {"name": "r²SCAN, with Bader's analysis of the density", "program": "our DFT code", "known_error": "In our tests on over 100 crystals, our DFT code's and VASP's mean charges of an element differed by 0.01 e in the median, and by about 0.3 e at most, in perchlorates, where our DFT code's match a calculation with all the electrons."}, "notes": ["Sites are numbered by element in the order of the structure's list, and are given only where an element's atoms differ by 0.05 e or more.", "A Bader charge is not an oxidation state: in a salt it's usually smaller, and in an alloy it also counts how the atoms share the space.", "Our own script averages the atoms' charges, and gives any maximum of the density on a bond between two like atoms of a non-metal or metalloid to those atoms.", "Electrons between the atoms, as in an electride, count as an atom's unless the density has a maximum there."], "structure": {"cell": {"a": 18.64, "b": 5.695, "c": 7.05, "beta": 111.33}, "sites": [["La", "4i", 0.0923, 0, 0.3954], ["La", "4i", 0.1441, 0, 0.9149], ["La", "4i", 0.2895, 0, 0.7593], ["La", "4i", 0.4981, 0, 0.2188], ["Ru", "2a", 0, 0, 0], ["In", "4i", 0.3232, 0, 0.3151]], "relaxed_in": "r²SCAN", "starting_structure": "a calculated one from the Alexandria database"}, "values": {"mean_charges_e": {"La": 0.72, "Ru": -2.14, "In": -1.79}, "charges_of_unlike_sites_e": {"La1": 0.61, "La2": 0.8, "La3": 0.79, "La4": 0.67}, "mean_basin_volumes_Å3": {"La": 29.4, "Ru": 32.0, "In": 40.8}}, "ground_state": {"method": "r²SCAN", "program": "our DFT code", "energy_above_hull_meV_per_atom": 32, "magnetic_order": "none"}, "repeats": [{"of": "Bader's analysis", "report": ["The program critic2 divided VASP's r²SCAN density of our DFT code's structure among the atoms by Bader's method.", "Bader charges, in e, as each element's mean: La +0.71, Ru −2.11 and In −1.77.", "Where an element's atoms differ, their charges by site are: La1 +0.61, La2 +0.79, La3 +0.78 and La4 +0.65."]}], "run_times": {"this_property": ["Our DFT code, r²SCAN single point with Bader charges (11 atoms, 243 k-points): 20 s on 16 vCPUs (AMD EPYC)."]}}